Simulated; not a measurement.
{"formula": "SrP8N14", "space_group": "Cmcm", "property": "shifts of the vibrations at Γ with pressure", "method": {"name": "harmonic modes at Γ, from force constants by perturbation theory in r²SCAN, in cells with 2% less and more volume, with the shape and atoms relaxed", "program": "The DFT code, with our own scripts for the modes and their slopes", "known_error": "In our tests on 14 insulators without moments, half of 62 measured slopes, all under 10 cm⁻¹ per GPa, were met within 0.4, and nine in ten within 1.1."}, "notes": ["A Grüneisen parameter is −d ln ν/d ln V, and a slope is that times the frequency over the bulk modulus, both at zero pressure and 0 K.", "Under 50 cm⁻¹ neither a Grüneisen parameter nor a slope counts as a value, since a small error in the forces can change them much.", "In our tests, two codes' Grüneisen parameters differed by up to 0.15 for lines above 170 cm⁻¹, and mostly by up to 0.4 for those from 90 to 150, and none under 90 was compared. For a line near 90 cm⁻¹ that pressure softens fast, they were −5.9 and −4.4.", "Polar modes are taken at their transverse frequencies.", "The remaining notes are on the crystal's structure and ground state.", "The gap in r²SCAN is typically 20 to 30% too narrow, by our tests."], "structure": {"cell": {"a": 8.62, "b": 5.121, "c": 24.476}, "sites": [["Sr", "4a", 0, 0, 0], ["P", "16h", 0.1658, 0.2185, 0.1889], ["P", "16h", 0.1728, 0.4739, 0.5895], ["N", "8f", 0, 0.1247, 0.1706], ["N", "8f", 0, 0.3811, 0.5759], ["N", "8g", 0.2072, 0.2499, 0.25], ["N", "16h", 0.207, 0.2387, 0.0658], ["N", "16h", 0.2069, 0.4928, 0.6587]], "relaxed_in": "r²SCAN", "starting_structure": "a calculated one from the Open Quantum Materials Database"}, "values": {"highest_mode_slope_cm-1_per_GPa": 5.0, "highest_mode_gruneisen_parameter": 0.41, "least_gruneisen_parameter_of_modes_from_50_cm-1": -0.5, "modes": [{"frequency_cm-1": 45, "symmetry": "Ag", "allowed_in": "Raman", "gruneisen_parameter": null, "slope_cm-1_per_GPa": null, "kinetic_energy_and_motion": "P 56%, N 44%"}, {"frequency_cm-1": 46, "symmetry": "B1g", "allowed_in": "Raman", "gruneisen_parameter": null, "slope_cm-1_per_GPa": null, "kinetic_energy_and_motion": "P 56%, N 44%"}, {"frequency_cm-1": 67, "symmetry": "Au", "allowed_in": "neither Raman nor infrared", "gruneisen_parameter": 0.9, "slope_cm-1_per_GPa": 0.4, "kinetic_energy_and_motion": "Sr 51%, P 28%, N 21%"}, {"frequency_cm-1": 74, "symmetry": "B1u", "allowed_in": "infrared", "gruneisen_parameter": 1.0, "slope_cm-1_per_GPa": 0.6, "kinetic_energy_and_motion": "Sr 51%, P 27%, N 22%"}, {"frequency_cm-1": 85, "symmetry": "B3g", "allowed_in": "Raman", "gruneisen_parameter": 2.9, "slope_cm-1_per_GPa": 1.9, "kinetic_energy_and_motion": "P 57%, N 43%"}, {"frequency_cm-1": 101, "symmetry": "B2g", "allowed_in": "Raman", "gruneisen_parameter": 1.5, "slope_cm-1_per_GPa": 1.1, "kinetic_energy_and_motion": "P 56%, N 44%"}, {"frequency_cm-1": 103, "symmetry": "B3u", "allowed_in": "infrared", "gruneisen_parameter": 4.4, "slope_cm-1_per_GPa": 3.4, "kinetic_energy_and_motion": "Sr 81%"}, {"frequency_cm-1": 105, "symmetry": "B3g", "allowed_in": "Raman", "gruneisen_parameter": 0.9, "slope_cm-1_per_GPa": 0.8, "kinetic_energy_and_motion": "P 55%, N 45%"}, {"frequency_cm-1": 111, "symmetry": "B2u", "allowed_in": "infrared", "gruneisen_parameter": 3.8, "slope_cm-1_per_GPa": 3.2, "kinetic_energy_and_motion": "Sr 78%"}, {"frequency_cm-1": 118, "symmetry": "Au", "allowed_in": "neither Raman nor infrared", "gruneisen_parameter": 3.5, "slope_cm-1_per_GPa": 3.1, "kinetic_energy_and_motion": "Sr 48%, P 27%, N 24%"}, {"frequency_cm-1": 126, "symmetry": "B1u", "allowed_in": "infrared", "gruneisen_parameter": 3.0, "slope_cm-1_per_GPa": 2.8, "kinetic_energy_and_motion": "Sr 48%, P 27%, N 25%"}, {"frequency_cm-1": 136, "symmetry": "B2u", "allowed_in": "infrared", "gruneisen_parameter": -0.2, "slope_cm-1_per_GPa": -0.2, "kinetic_energy_and_motion": "N 72%"}, {"frequency_cm-1": 137, "symmetry": "Ag", "allowed_in": "Raman", "gruneisen_parameter": -0.5, "slope_cm-1_per_GPa": -0.5, "kinetic_energy_and_motion": "N 84%, P 16%"}, {"frequency_cm-1": 142, "symmetry": "B2u", "allowed_in": "infrared", "gruneisen_parameter": 1.2, "slope_cm-1_per_GPa": 1.3, "kinetic_energy_and_motion": "Sr 70%, N 20%"}, {"frequency_cm-1": 146, "symmetry": "B1u", "allowed_in": "infrared", "gruneisen_parameter": 2.4, "slope_cm-1_per_GPa": 2.7, "kinetic_energy_and_motion": "Sr 77%"}, {"frequency_cm-1": 177, "symmetry": "B3u", "allowed_in": "infrared", "gruneisen_parameter": 0.5, "slope_cm-1_per_GPa": 0.7, "kinetic_energy_and_motion": "P 50%, N 48%"}, {"frequency_cm-1": 180, "symmetry": "B1g", "allowed_in": "Raman", "gruneisen_parameter": 0.62, "slope_cm-1_per_GPa": 0.8, "kinetic_energy_and_motion": "P 53%, N 47%"}, {"frequency_cm-1": 214, "symmetry": "Ag", "allowed_in": "Raman", "gruneisen_parameter": 0.49, "slope_cm-1_per_GPa": 0.8, "kinetic_energy_and_motion": "P 52%, N 48%"}, {"frequency_cm-1": 216, "symmetry": "B2u", "allowed_in": "infrared", "gruneisen_parameter": 0.5, "slope_cm-1_per_GPa": 0.8, "kinetic_energy_and_motion": "P 49%, N 46%"}, {"frequency_cm-1": 227, "symmetry": "Au", "allowed_in": "neither Raman nor infrared", "gruneisen_parameter": 0.02, "slope_cm-1_per_GPa": 0.0, "kinetic_energy_and_motion": "P 56%, N 43%"}, {"frequency_cm-1": 228, "symmetry": "B2g", "allowed_in": "Raman", "gruneisen_parameter": 0.1, "slope_cm-1_per_GPa": 0.2, "kinetic_energy_and_motion": "P 57%, N 43%"}, {"frequency_cm-1": 230, "symmetry": "B3g", "allowed_in": "Raman", "gruneisen_parameter": 0.35, "slope_cm-1_per_GPa": 0.6, "kinetic_energy_and_motion": "P 53%, N 47%"}, {"frequency_cm-1": 230, "symmetry": "B1u", "allowed_in": "infrared", "gruneisen_parameter": 0.36, "slope_cm-1_per_GPa": 0.6, "kinetic_energy_and_motion": "P 53%, N 46%"}, {"frequency_cm-1": 253, "symmetry": "B2u", "allowed_in": "infrared", "gruneisen_parameter": 0.3, "slope_cm-1_per_GPa": 0.6, "kinetic_energy_and_motion": "N 72%, P 23%"}, {"frequency_cm-1": 257, "symmetry": "Ag", "allowed_in": "Raman", "gruneisen_parameter": 0.72, "slope_cm-1_per_GPa": 1.4, "kinetic_energy_and_motion": "N 64%, P 36%"}, {"frequency_cm-1": 266, "symmetry": "Ag", "allowed_in": "Raman", "gruneisen_parameter": 0.86, "slope_cm-1_per_GPa": 1.7, "kinetic_energy_and_motion": "N 85%"}, {"frequency_cm-1": 267, "symmetry": "B2u", "allowed_in": "infrared", "gruneisen_parameter": 0.87, "slope_cm-1_per_GPa": 1.8, "kinetic_energy_and_motion": "N 77%, P 19%"}, {"frequency_cm-1": 285, "symmetry": "B1u", "allowed_in": "infrared", "gruneisen_parameter": 0.69, "slope_cm-1_per_GPa": 1.5, "kinetic_energy_and_motion": "N 94%"}, {"frequency_cm-1": 293, "symmetry": "B3g", "allowed_in": "Raman", "gruneisen_parameter": 0.77, "slope_cm-1_per_GPa": 1.7, "kinetic_energy_and_motion": "N 95%"}, {"frequency_cm-1": 302, "symmetry": "B2u", "allowed_in": "infrared", "gruneisen_parameter": 0.32, "slope_cm-1_per_GPa": 0.7, "kinetic_energy_and_motion": "N 94%"}, {"frequency_cm-1": 307, "symmetry": "Ag", "allowed_in": "Raman", "gruneisen_parameter": 0.32, "slope_cm-1_per_GPa": 0.8, "kinetic_energy_and_motion": "N 96%"}, {"frequency_cm-1": 325, "symmetry": "B1u", "allowed_in": "infrared", "gruneisen_parameter": 0.71, "slope_cm-1_per_GPa": 1.7, "kinetic_energy_and_motion": "N 85%"}, {"frequency_cm-1": 333, "symmetry": "Au", "allowed_in": "neither Raman nor infrared", "gruneisen_parameter": -0.15, "slope_cm-1_per_GPa": -0.4, "kinetic_energy_and_motion": "P 59%, N 41%"}, {"frequency_cm-1": 336, "symmetry": "B3g", "allowed_in": "Raman", "gruneisen_parameter": 0.84, "slope_cm-1_per_GPa": 2.1, "kinetic_energy_and_motion": "N 83%, P 17%"}, {"frequency_cm-1": 342, "symmetry": "B2g", "allowed_in": "Raman", "gruneisen_parameter": 0.05, "slope_cm-1_per_GPa": 0.1, "kinetic_energy_and_motion": "P 65%, N 35%"}, {"frequency_cm-1": 350, "symmetry": "B2u", "allowed_in": "infrared", "gruneisen_parameter": 1.61, "slope_cm-1_per_GPa": 4.3, "kinetic_energy_and_motion": "N 87%"}, {"frequency_cm-1": 356, "symmetry": "Ag", "allowed_in": "Raman", "gruneisen_parameter": 1.54, "slope_cm-1_per_GPa": 4.2, "kinetic_energy_and_motion": "N 94%"}, {"frequency_cm-1": 357, "symmetry": "B3u", "allowed_in": "infrared", "gruneisen_parameter": -0.24, "slope_cm-1_per_GPa": -0.6, "kinetic_energy_and_motion": "N 85%"}, {"frequency_cm-1": 357, "symmetry": "B1g", "allowed_in": "Raman", "gruneisen_parameter": -0.18, "slope_cm-1_per_GPa": -0.5, "kinetic_energy_and_motion": "N 83%, P 17%"}, {"frequency_cm-1": 362, "symmetry": "B3g", "allowed_in": "Raman", "gruneisen_parameter": 1.05, "slope_cm-1_per_GPa": 2.9, "kinetic_energy_and_motion": "N 80%, P 20%"}, {"frequency_cm-1": 362, "symmetry": "B1u", "allowed_in": "infrared", "gruneisen_parameter": 1.03, "slope_cm-1_per_GPa": 2.8, "kinetic_energy_and_motion": "N 72%, P 24%"}, {"frequency_cm-1": 399, "symmetry": "B3u", "allowed_in": "infrared", "gruneisen_parameter": 0.12, "slope_cm-1_per_GPa": 0.4, "kinetic_energy_and_motion": "N 57%, P 42%"}, {"frequency_cm-1": 402, "symmetry": "B1g", "allowed_in": "Raman", "gruneisen_parameter": 0.14, "slope_cm-1_per_GPa": 0.4, "kinetic_energy_and_motion": "P 64%, N 36%"}, {"frequency_cm-1": 413, "symmetry": "B2g", "allowed_in": "Raman", "gruneisen_parameter": 0.12, "slope_cm-1_per_GPa": 0.4, "kinetic_energy_and_motion": "P 86%"}, {"frequency_cm-1": 414, "symmetry": "B3u", "allowed_in": "infrared", "gruneisen_parameter": 0.1, "slope_cm-1_per_GPa": 0.3, "kinetic_energy_and_motion": "N 56%, P 43%"}, {"frequency_cm-1": 418, "symmetry": "Au", "allowed_in": "neither Raman nor infrared", "gruneisen_parameter": 0.19, "slope_cm-1_per_GPa": 0.6, "kinetic_energy_and_motion": "P 85%"}, {"frequency_cm-1": 424, "symmetry": "B1g", "allowed_in": "Raman", "gruneisen_parameter": 0.27, "slope_cm-1_per_GPa": 0.9, "kinetic_energy_and_motion": "N 79%, P 21%"}, {"frequency_cm-1": 428, "symmetry": "B1u", "allowed_in": "infrared", "gruneisen_parameter": 0.7, "slope_cm-1_per_GPa": 2.3, "kinetic_energy_and_motion": "N 77%, P 22%"}, {"frequency_cm-1": 435, "symmetry": "B3g", "allowed_in": "Raman", "gruneisen_parameter": 0.73, "slope_cm-1_per_GPa": 2.4, "kinetic_energy_and_motion": "N 77%, P 23%"}, {"frequency_cm-1": 441, "symmetry": "B2u", "allowed_in": "infrared", "gruneisen_parameter": 0.59, "slope_cm-1_per_GPa": 2.0, "kinetic_energy_and_motion": "N 81%, P 19%"}, {"frequency_cm-1": 441, "symmetry": "Au", "allowed_in": "neither Raman nor infrared", "gruneisen_parameter": 0.2, "slope_cm-1_per_GPa": 0.7, "kinetic_energy_and_motion": "N 57%, P 43%"}, {"frequency_cm-1": 445, "symmetry": "Ag", "allowed_in": "Raman", "gruneisen_parameter": 0.61, "slope_cm-1_per_GPa": 2.0, "kinetic_energy_and_motion": "N 80%, P 20%"}, {"frequency_cm-1": 453, "symmetry": "B2g", "allowed_in": "Raman", "gruneisen_parameter": 0.37, "slope_cm-1_per_GPa": 1.3, "kinetic_energy_and_motion": "N 63%, P 37%"}, {"frequency_cm-1": 496, "symmetry": "B1g", "allowed_in": "Raman", "gruneisen_parameter": 0.55, "slope_cm-1_per_GPa": 2.0, "kinetic_energy_and_motion": "N 77%, P 23%"}, {"frequency_cm-1": 496, "symmetry": "B1u", "allowed_in": "infrared", "gruneisen_parameter": 0.46, "slope_cm-1_per_GPa": 1.7, "kinetic_energy_and_motion": "N 76%, P 24%"}, {"frequency_cm-1": 496, "symmetry": "B3u", "allowed_in": "infrared", "gruneisen_parameter": 0.51, "slope_cm-1_per_GPa": 1.9, "kinetic_energy_and_motion": "N 73%, P 27%"}, {"frequency_cm-1": 497, "symmetry": "Au", "allowed_in": "neither Raman nor infrared", "gruneisen_parameter": 0.51, "slope_cm-1_per_GPa": 1.9, "kinetic_energy_and_motion": "N 68%, P 32%"}, {"frequency_cm-1": 497, "symmetry": "B2g", "allowed_in": "Raman", "gruneisen_parameter": 0.52, "slope_cm-1_per_GPa": 1.9, "kinetic_energy_and_motion": "N 68%, P 32%"}, {"frequency_cm-1": 497, "symmetry": "B3u", "allowed_in": "infrared", "gruneisen_parameter": 0.51, "slope_cm-1_per_GPa": 1.9, "kinetic_energy_and_motion": "N 65%, P 35%"}, {"frequency_cm-1": 498, "symmetry": "B1g", "allowed_in": "Raman", "gruneisen_parameter": 0.49, "slope_cm-1_per_GPa": 1.8, "kinetic_energy_and_motion": "N 62%, P 38%"}, {"frequency_cm-1": 500, "symmetry": "B3g", "allowed_in": "Raman", "gruneisen_parameter": 0.44, "slope_cm-1_per_GPa": 1.7, "kinetic_energy_and_motion": "N 75%, P 25%"}, {"frequency_cm-1": 501, "symmetry": "B2u", "allowed_in": "infrared", "gruneisen_parameter": 0.23, "slope_cm-1_per_GPa": 0.9, "kinetic_energy_and_motion": "N 74%, P 26%"}, {"frequency_cm-1": 503, "symmetry": "Ag", "allowed_in": "Raman", "gruneisen_parameter": 0.26, "slope_cm-1_per_GPa": 1.0, "kinetic_energy_and_motion": "N 75%, P 25%"}, {"frequency_cm-1": 522, "symmetry": "B1u", "allowed_in": "infrared", "gruneisen_parameter": 0.45, "slope_cm-1_per_GPa": 1.8, "kinetic_energy_and_motion": "N 54%, P 46%"}, {"frequency_cm-1": 540, "symmetry": "B3g", "allowed_in": "Raman", "gruneisen_parameter": 0.5, "slope_cm-1_per_GPa": 2.0, "kinetic_energy_and_motion": "N 55%, P 45%"}, {"frequency_cm-1": 562, "symmetry": "B2u", "allowed_in": "infrared", "gruneisen_parameter": 0.64, "slope_cm-1_per_GPa": 2.7, "kinetic_energy_and_motion": "N 73%, P 27%"}, {"frequency_cm-1": 562, "symmetry": "B1u", "allowed_in": "infrared", "gruneisen_parameter": 0.72, "slope_cm-1_per_GPa": 3.1, "kinetic_energy_and_motion": "N 67%, P 33%"}, {"frequency_cm-1": 563, "symmetry": "Ag", "allowed_in": "Raman", "gruneisen_parameter": 0.65, "slope_cm-1_per_GPa": 2.8, "kinetic_energy_and_motion": "N 74%, P 26%"}, {"frequency_cm-1": 566, "symmetry": "B3g", "allowed_in": "Raman", "gruneisen_parameter": 0.76, "slope_cm-1_per_GPa": 3.3, "kinetic_energy_and_motion": "N 68%, P 32%"}, {"frequency_cm-1": 576, "symmetry": "B2u", "allowed_in": "infrared", "gruneisen_parameter": 0.4, "slope_cm-1_per_GPa": 1.8, "kinetic_energy_and_motion": "N 84%, P 16%"}, {"frequency_cm-1": 576, "symmetry": "Ag", "allowed_in": "Raman", "gruneisen_parameter": 0.42, "slope_cm-1_per_GPa": 1.8, "kinetic_energy_and_motion": "N 83%, P 17%"}, {"frequency_cm-1": 583, "symmetry": "Au", "allowed_in": "neither Raman nor infrared", "gruneisen_parameter": 0.57, "slope_cm-1_per_GPa": 2.5, "kinetic_energy_and_motion": "N 64%, P 36%"}, {"frequency_cm-1": 583, "symmetry": "B3u", "allowed_in": "infrared", "gruneisen_parameter": 0.55, "slope_cm-1_per_GPa": 2.5, "kinetic_energy_and_motion": "N 64%, P 36%"}, {"frequency_cm-1": 584, "symmetry": "B2g", "allowed_in": "Raman", "gruneisen_parameter": 0.58, "slope_cm-1_per_GPa": 2.6, "kinetic_energy_and_motion": "N 63%, P 37%"}, {"frequency_cm-1": 584, "symmetry": "B1g", "allowed_in": "Raman", "gruneisen_parameter": 0.56, "slope_cm-1_per_GPa": 2.5, "kinetic_energy_and_motion": "N 64%, P 36%"}, {"frequency_cm-1": 665, "symmetry": "B2u", "allowed_in": "infrared", "gruneisen_parameter": 0.73, "slope_cm-1_per_GPa": 3.7, "kinetic_energy_and_motion": "N 53%, P 46%"}, {"frequency_cm-1": 665, "symmetry": "Ag", "allowed_in": "Raman", "gruneisen_parameter": 0.73, "slope_cm-1_per_GPa": 3.7, "kinetic_energy_and_motion": "N 54%, P 46%"}, {"frequency_cm-1": 674, "symmetry": "B1g", "allowed_in": "Raman", "gruneisen_parameter": 0.4, "slope_cm-1_per_GPa": 2.0, "kinetic_energy_and_motion": "P 87%"}, {"frequency_cm-1": 674, "symmetry": "B2g", "allowed_in": "Raman", "gruneisen_parameter": 0.44, "slope_cm-1_per_GPa": 2.2, "kinetic_energy_and_motion": "P 93%"}, {"frequency_cm-1": 676, "symmetry": "B3u", "allowed_in": "infrared", "gruneisen_parameter": 0.41, "slope_cm-1_per_GPa": 2.1, "kinetic_energy_and_motion": "P 87%"}, {"frequency_cm-1": 676, "symmetry": "Au", "allowed_in": "neither Raman nor infrared", "gruneisen_parameter": 0.45, "slope_cm-1_per_GPa": 2.3, "kinetic_energy_and_motion": "P 94%"}, {"frequency_cm-1": 738, "symmetry": "B1u", "allowed_in": "infrared", "gruneisen_parameter": 0.62, "slope_cm-1_per_GPa": 3.5, "kinetic_energy_and_motion": "P 53%, N 47%"}, {"frequency_cm-1": 766, "symmetry": "B3u", "allowed_in": "infrared", "gruneisen_parameter": 0.51, "slope_cm-1_per_GPa": 3.0, "kinetic_energy_and_motion": "P 70%, N 30%"}, {"frequency_cm-1": 768, "symmetry": "B1g", "allowed_in": "Raman", "gruneisen_parameter": 0.49, "slope_cm-1_per_GPa": 2.8, "kinetic_energy_and_motion": "P 71%, N 29%"}, {"frequency_cm-1": 776, "symmetry": "B3g", "allowed_in": "Raman", "gruneisen_parameter": 0.73, "slope_cm-1_per_GPa": 4.3, "kinetic_energy_and_motion": "P 54%, N 46%"}, {"frequency_cm-1": 796, "symmetry": "B2u", "allowed_in": "infrared", "gruneisen_parameter": 0.93, "slope_cm-1_per_GPa": 5.6, "kinetic_energy_and_motion": "P 78%, N 22%; stretches P–N"}, {"frequency_cm-1": 802, "symmetry": "Ag", "allowed_in": "Raman", "gruneisen_parameter": 0.91, "slope_cm-1_per_GPa": 5.5, "kinetic_energy_and_motion": "P 75%, N 25%; stretches P–N"}, {"frequency_cm-1": 803, "symmetry": "B1u", "allowed_in": "infrared", "gruneisen_parameter": 0.97, "slope_cm-1_per_GPa": 5.9, "kinetic_energy_and_motion": "P 72%, N 28%; stretches P–N"}, {"frequency_cm-1": 815, "symmetry": "B3g", "allowed_in": "Raman", "gruneisen_parameter": 0.84, "slope_cm-1_per_GPa": 5.2, "kinetic_energy_and_motion": "P 64%, N 36%; stretches P–N"}, {"frequency_cm-1": 821, "symmetry": "Au", "allowed_in": "neither Raman nor infrared", "gruneisen_parameter": 0.92, "slope_cm-1_per_GPa": 5.7, "kinetic_energy_and_motion": "P 70%, N 30%; stretches P–N"}, {"frequency_cm-1": 822, "symmetry": "B1u", "allowed_in": "infrared", "gruneisen_parameter": 0.65, "slope_cm-1_per_GPa": 4.1, "kinetic_energy_and_motion": "P 62%, N 38%; stretches P–N"}, {"frequency_cm-1": 830, "symmetry": "B3u", "allowed_in": "infrared", "gruneisen_parameter": 0.85, "slope_cm-1_per_GPa": 5.3, "kinetic_energy_and_motion": "P 71%, N 29%; stretches P–N"}, {"frequency_cm-1": 832, "symmetry": "B2u", "allowed_in": "infrared", "gruneisen_parameter": 0.68, "slope_cm-1_per_GPa": 4.3, "kinetic_energy_and_motion": "P 54%, N 46%"}, {"frequency_cm-1": 836, "symmetry": "Ag", "allowed_in": "Raman", "gruneisen_parameter": 0.75, "slope_cm-1_per_GPa": 4.8, "kinetic_energy_and_motion": "P 56%, N 44%"}, {"frequency_cm-1": 837, "symmetry": "B3g", "allowed_in": "Raman", "gruneisen_parameter": 0.75, "slope_cm-1_per_GPa": 4.8, "kinetic_energy_and_motion": "P 57%, N 43%; stretches P–N"}, {"frequency_cm-1": 840, "symmetry": "B2g", "allowed_in": "Raman", "gruneisen_parameter": 0.98, "slope_cm-1_per_GPa": 6.2, "kinetic_energy_and_motion": "P 66%, N 34%; stretches P–N"}, {"frequency_cm-1": 845, "symmetry": "B1g", "allowed_in": "Raman", "gruneisen_parameter": 0.94, "slope_cm-1_per_GPa": 6.0, "kinetic_energy_and_motion": "N 58%, P 42%; stretches P–N"}, {"frequency_cm-1": 847, "symmetry": "B2g", "allowed_in": "Raman", "gruneisen_parameter": 0.88, "slope_cm-1_per_GPa": 5.7, "kinetic_energy_and_motion": "N 91%; stretches P–N"}, {"frequency_cm-1": 847, "symmetry": "Au", "allowed_in": "neither Raman nor infrared", "gruneisen_parameter": 0.88, "slope_cm-1_per_GPa": 5.7, "kinetic_energy_and_motion": "N 91%; stretches P–N"}, {"frequency_cm-1": 850, "symmetry": "B3u", "allowed_in": "infrared", "gruneisen_parameter": 0.85, "slope_cm-1_per_GPa": 5.5, "kinetic_energy_and_motion": "N 86%; stretches P–N"}, {"frequency_cm-1": 853, "symmetry": "B1g", "allowed_in": "Raman", "gruneisen_parameter": 0.85, "slope_cm-1_per_GPa": 5.5, "kinetic_energy_and_motion": "N 61%, P 39%; stretches P–N"}, {"frequency_cm-1": 878, "symmetry": "Ag", "allowed_in": "Raman", "gruneisen_parameter": 0.67, "slope_cm-1_per_GPa": 4.5, "kinetic_energy_and_motion": "N 67%, P 33%; stretches P–N"}, {"frequency_cm-1": 878, "symmetry": "B2u", "allowed_in": "infrared", "gruneisen_parameter": 0.67, "slope_cm-1_per_GPa": 4.5, "kinetic_energy_and_motion": "N 67%, P 33%; stretches P–N"}, {"frequency_cm-1": 883, "symmetry": "B1u", "allowed_in": "infrared", "gruneisen_parameter": 0.59, "slope_cm-1_per_GPa": 3.9, "kinetic_energy_and_motion": "N 73%, P 27%; stretches P–N"}, {"frequency_cm-1": 885, "symmetry": "B3g", "allowed_in": "Raman", "gruneisen_parameter": 0.59, "slope_cm-1_per_GPa": 4.0, "kinetic_energy_and_motion": "N 74%, P 26%; stretches P–N"}, {"frequency_cm-1": 893, "symmetry": "B2u", "allowed_in": "infrared", "gruneisen_parameter": 0.59, "slope_cm-1_per_GPa": 4.0, "kinetic_energy_and_motion": "P 52%, N 48%; stretches P–N"}, {"frequency_cm-1": 893, "symmetry": "Ag", "allowed_in": "Raman", "gruneisen_parameter": 0.59, "slope_cm-1_per_GPa": 4.0, "kinetic_energy_and_motion": "P 52%, N 48%; stretches P–N"}, {"frequency_cm-1": 931, "symmetry": "B1u", "allowed_in": "infrared", "gruneisen_parameter": 0.66, "slope_cm-1_per_GPa": 4.7, "kinetic_energy_and_motion": "N 85%; stretches P–N"}, {"frequency_cm-1": 955, "symmetry": "Au", "allowed_in": "neither Raman nor infrared", "gruneisen_parameter": 0.55, "slope_cm-1_per_GPa": 4.0, "kinetic_energy_and_motion": "N 88%; stretches P–N"}, {"frequency_cm-1": 957, "symmetry": "B2g", "allowed_in": "Raman", "gruneisen_parameter": 0.55, "slope_cm-1_per_GPa": 4.0, "kinetic_energy_and_motion": "N 86%; stretches P–N"}, {"frequency_cm-1": 957, "symmetry": "B3u", "allowed_in": "infrared", "gruneisen_parameter": 0.57, "slope_cm-1_per_GPa": 4.1, "kinetic_energy_and_motion": "N 88%; stretches P–N"}, {"frequency_cm-1": 959, "symmetry": "B1g", "allowed_in": "Raman", "gruneisen_parameter": 0.57, "slope_cm-1_per_GPa": 4.1, "kinetic_energy_and_motion": "N 86%; stretches P–N"}, {"frequency_cm-1": 1014, "symmetry": "B3g", "allowed_in": "Raman", "gruneisen_parameter": 0.67, "slope_cm-1_per_GPa": 5.2, "kinetic_energy_and_motion": "N 78%, P 22%; stretches P–N"}, {"frequency_cm-1": 1070, "symmetry": "B2u", "allowed_in": "infrared", "gruneisen_parameter": 0.53, "slope_cm-1_per_GPa": 4.3, "kinetic_energy_and_motion": "N 56%, P 44%; stretches P–N"}, {"frequency_cm-1": 1070, "symmetry": "Ag", "allowed_in": "Raman", "gruneisen_parameter": 0.53, "slope_cm-1_per_GPa": 4.3, "kinetic_energy_and_motion": "N 56%, P 44%; stretches P–N"}, {"frequency_cm-1": 1086, "symmetry": "Ag", "allowed_in": "Raman", "gruneisen_parameter": 0.87, "slope_cm-1_per_GPa": 7.2, "kinetic_energy_and_motion": "N 79%, P 21%; stretches P–N"}, {"frequency_cm-1": 1086, "symmetry": "B3g", "allowed_in": "Raman", "gruneisen_parameter": 0.87, "slope_cm-1_per_GPa": 7.2, "kinetic_energy_and_motion": "N 79%, P 21%; stretches P–N"}, {"frequency_cm-1": 1087, "symmetry": "B2u", "allowed_in": "infrared", "gruneisen_parameter": 0.88, "slope_cm-1_per_GPa": 7.2, "kinetic_energy_and_motion": "N 79%, P 21%; stretches P–N"}, {"frequency_cm-1": 1087, "symmetry": "B1u", "allowed_in": "infrared", "gruneisen_parameter": 0.88, "slope_cm-1_per_GPa": 7.2, "kinetic_energy_and_motion": "N 80%, P 20%; stretches P–N"}, {"frequency_cm-1": 1104, "symmetry": "B1g", "allowed_in": "Raman", "gruneisen_parameter": 0.89, "slope_cm-1_per_GPa": 7.5, "kinetic_energy_and_motion": "N 83%, P 17%; stretches P–N"}, {"frequency_cm-1": 1104, "symmetry": "B2g", "allowed_in": "Raman", "gruneisen_parameter": 0.9, "slope_cm-1_per_GPa": 7.5, "kinetic_energy_and_motion": "N 83%, P 17%; stretches P–N"}, {"frequency_cm-1": 1105, "symmetry": "B3u", "allowed_in": "infrared", "gruneisen_parameter": 0.9, "slope_cm-1_per_GPa": 7.6, "kinetic_energy_and_motion": "N 83%, P 17%; stretches P–N"}, {"frequency_cm-1": 1105, "symmetry": "Au", "allowed_in": "neither Raman nor infrared", "gruneisen_parameter": 0.9, "slope_cm-1_per_GPa": 7.6, "kinetic_energy_and_motion": "N 83%, P 17%; stretches P–N"}, {"frequency_cm-1": 1204, "symmetry": "B1g", "allowed_in": "Raman", "gruneisen_parameter": 0.7, "slope_cm-1_per_GPa": 6.4, "kinetic_energy_and_motion": "N 94%; stretches P–N"}, {"frequency_cm-1": 1204, "symmetry": "B2g", "allowed_in": "Raman", "gruneisen_parameter": 0.7, "slope_cm-1_per_GPa": 6.4, "kinetic_energy_and_motion": "N 94%; stretches P–N"}, {"frequency_cm-1": 1205, "symmetry": "B3u", "allowed_in": "infrared", "gruneisen_parameter": 0.7, "slope_cm-1_per_GPa": 6.4, "kinetic_energy_and_motion": "N 94%; stretches P–N"}, {"frequency_cm-1": 1205, "symmetry": "Au", "allowed_in": "neither Raman nor infrared", "gruneisen_parameter": 0.7, "slope_cm-1_per_GPa": 6.4, "kinetic_energy_and_motion": "N 94%; stretches P–N"}, {"frequency_cm-1": 1234, "symmetry": "Au", "allowed_in": "neither Raman nor infrared", "gruneisen_parameter": 0.14, "slope_cm-1_per_GPa": 1.3, "kinetic_energy_and_motion": "N 87%; stretches P–N"}, {"frequency_cm-1": 1235, "symmetry": "B2g", "allowed_in": "Raman", "gruneisen_parameter": 0.14, "slope_cm-1_per_GPa": 1.3, "kinetic_energy_and_motion": "N 87%; stretches P–N"}, {"frequency_cm-1": 1266, "symmetry": "B3u", "allowed_in": "infrared", "gruneisen_parameter": 0.12, "slope_cm-1_per_GPa": 1.1, "kinetic_energy_and_motion": "N 82%, P 18%; stretches P–N"}, {"frequency_cm-1": 1266, "symmetry": "B1g", "allowed_in": "Raman", "gruneisen_parameter": 0.12, "slope_cm-1_per_GPa": 1.1, "kinetic_energy_and_motion": "N 82%, P 18%; stretches P–N"}, {"frequency_cm-1": 1359, "symmetry": "Au", "allowed_in": "neither Raman nor infrared", "gruneisen_parameter": 0.51, "slope_cm-1_per_GPa": 5.3, "kinetic_energy_and_motion": "N 87%; stretches P–N"}, {"frequency_cm-1": 1359, "symmetry": "B2g", "allowed_in": "Raman", "gruneisen_parameter": 0.51, "slope_cm-1_per_GPa": 5.3, "kinetic_energy_and_motion": "N 87%; stretches P–N"}, {"frequency_cm-1": 1523, "symmetry": "B1u", "allowed_in": "infrared", "gruneisen_parameter": 0.42, "slope_cm-1_per_GPa": 4.9, "kinetic_energy_and_motion": "N 80%, P 20%; stretches P–N"}, {"frequency_cm-1": 1579, "symmetry": "B3g", "allowed_in": "Raman", "gruneisen_parameter": 0.41, "slope_cm-1_per_GPa": 5.0, "kinetic_energy_and_motion": "N 77%, P 23%; stretches P–N"}], "bulk_modulus_GPa": 132, "percent_change_of_axes_for_1_percent_of_volume": {"a": 0.26, "b": 0.28, "c": 0.46}}, "ground_state": {"method": "r²SCAN", "program": "dft", "energy_above_hull_meV_per_atom": 0, "magnetic_order": "none"}, "notes_on_the_results": {"notes": ["A separate calculation of its harmonic spectrum, by frozen waves, found no imaginary mode at its own wavevectors."]}, "run_times": {"this_property": ["r²SCAN relaxation in a fixed cell, 8 runs (46 atoms, 96 k-points): from 25 s (4 steps) to 73 s (7 steps) on 16 vCPUs (AMD EPYC), summing to 6.2 min.", "r²SCAN DFPT Γ-point phonons with their ground state, 3 runs (46 atoms, 21 k-points): 2.3 to 2.9 min each on 16 vCPUs (Intel Xeon), summing to 7.9 min.", "Together these used 3.7 vCPU-hours."]}}